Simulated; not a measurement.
{"formula": "SiS2", "space_group": "I-42d", "property": "point defect", "of": {"defect": "N on S's site"}, "method": {"name": "r²SCAN supercell at one k-point, searched from several starting structures in PBEsol, corrected for its size, and set against HSE06's band edges", "program": "VASP 6.6.1, with our DFT code for the band edges and the permittivity, and pydefect 0.10.1 for the correction", "known_error": "Twenty-four acceptors' levels were 0.26 eV from measured ones on average, and mostly too deep; formation energies were 0.5 eV off for Schottky and Frenkel pairs, nearly all in halides, and a like calculation of neutral oxygen vacancies was 0.8 eV off."}, "notes": ["Charges from +1 to −1 were calculated, in a supercell of 48 atoms whose images lie 11.1 Å apart. There, at one mean-value k-point, away from Γ, VASP relaxed nine defect structures with PBEsol, and then, with r²SCAN, the best at each charge that the defect held. A relaxation stops, often at its first step in the second functional, once it is predicted to gain under 4 meV more in the first or 8 meV in the second, and that gain is counted. One that runs out of steps may have up to 50 meV left. The size correction (after Kumagai and Oba) uses a static permittivity of 6.7 to 7.7 by axis.", "The remaining notes are on the crystal's structure and ground state.", "The measured crystal that matches it was made under high pressure, and may be only metastable at normal pressure.", "A real form can lie above another if it is made at high pressure or temperature. DFT can also misrank two forms, as r²SCAN puts rutile above anatase, and hcp Co above bcc.", "The gap in r²SCAN is typically 20 to 30% too narrow, by our tests."], "caution": "Some of these results are doubtful; see the notes after them.", "structure": {"cell": {"a": 5.553, "c": 8.7}, "sites": [["Si", "4a", 0, 0, 0], ["S", "8d", 0.2177, 0.25, 0.125]], "relaxed_in": "r²SCAN", "starting_structure": "a measured one from the Crystallography Open Database"}, "values": {"host_band_gap_eV": 4.2, "stable_charges": [0, -1], "transition_levels": [{"charges": "0/-1", "above_valence_band_eV": 1.06, "below_conduction_band_eV": 3.14}], "formation_energy_with_fermi_level_at_valence_band_top_eV": {"+1": 2.7, "0": 2.57, "-1": 3.63}, "formation_energy_with_fermi_level_in_mid_gap_eV": 1.53, "growth_for_these_energies": {"favours_the_defect": "most", "chemical_potentials_from_elements_at_0_K_eV": {"N": -1.03, "S": -0.3}, "in_equilibrium_with": ["N₂ gas at 1000 K and 1 bar", "solid Si₃N₄ from the Materials Project"]}, "unpaired_electrons": {"0": 1, "-1": 0}, "capture_of_a_carrier": {"charge_before": 0, "captures": "electron", "zero_phonon_line_eV": 3.14, "relaxation_energy_eV": 0.58, "mean_phonon_energy_meV": 62, "huang_rhys_factor": 9.3, "classical_barrier_to_nonradiative_capture_eV": 2.82, "emission_peak_if_radiative_eV": 2.56, "emission_width_at_300_K_eV": 0.49}}, "ground_state": {"method": "r²SCAN", "program": "our DFT code", "energy_above_hull_meV_per_atom": 22, "magnetic_order": "none"}, "notes_on_the_results": {"notes": ["Aligned by the mean electrostatic potential, HSE06's valence-band top lies 0.46 eV below r²SCAN's, and its conduction-band bottom 0.19 eV above r²SCAN's, whose gap is 3.55 eV with the supercell's settings. Unless it is said below, a deep level stays put while those edges move, so its depth changes by that edge's shift.", "No positive state was found to be stable in the gap (though the crossing (+1/0) lies only 0.13 eV inside the valence band).", "At a charge of −1, it has 2 Si at 1.64 Å, where S had 2 Si at 2.14 Å, and lies 0.5 Å off the site. At a charge of 0, with one unpaired electron and 64% of the atoms' spin on one N, it has 2 Si at 1.69 Å, where S had 2 Si at 2.14 Å, and lies 0.7 Å off the site.", "At a charge of +1 it or the atoms near it can rearrange, but the best such structure that was found misses being stable by 0.13 eV where it comes nearest: it has 2 Si at 1.72 to 1.77 Å and 1 S at 1.80 Å, where S had 2 Si at 2.14 Å, and lies 0.8 Å off the site, and one S atom has moved 2.0 Å towards the defect's site.", "At a charge of 0 the defect can capture an electron from the conduction-band bottom, which frees 3.14 eV. The atoms then move, by 1.9 amu^½ Å in mass-weighted distance, and give 0.58 eV to phonons, so the emission peaks at 2.56 eV. Of that relaxation, 0.12 eV is the correction for the cell's size, mostly for the ions' polarisation beyond it. The motion and its forces are only those within the cell. By the forces that set off that motion, the phonons' mean energy is 62 meV, and so the Huang–Rhys factor is 9.3. That makes the band 0.45 eV wide at half its height in the cold, and 0.49 eV at 300 K. The two states' parabolas cross 2.8 eV up, which is the classical barrier to capture without light. Any error in HSE06's gap passes into these energies. Stiff modes rule the phonons' mean energy, so the Huang–Rhys factor is a lower bound. In our tests in GaN, this method's emission peaks were 0.15 to 0.9 eV too low.", "N₂ is taken as no richer than at 1000 K and 1 bar, and all else is at 0 K. With the Fermi level less than 0.57 eV below the conduction-band bottom its energy is below zero, so it would form until it had pushed the Fermi level back.", "Only the nearest neighbours are listed, so longer bonds may be left out. HSE06 often makes so wide a gap too narrow, by a few tenths of an eV or, in the widest, by over 2 eV, so levels may lie further from one edge or both than is given, and one just inside the true gap may be missed. The edges' error also passes into the formation energies of charged states, and of those with a shallow or localised carrier.", "The remaining notes are on the crystal's structure and ground state.", "The crystal lies 22 meV per atom above another structure of this formula, one built by analogy with a form of GeS₂, in space group P2_1/c, whose strongest bonds, judged by their lengths, form layers."]}, "run_times": {"this_property": ["Our DFT code, r²SCAN single point (6 atoms, 75 k-points): 5 s on 4 vCPUs (AMD EPYC).", "Our DFT code, HSE06 single point with band energies (6 atoms, 75 k-points, bands at 2 k-points): 17 s on 16 vCPUs (AMD EPYC).", "Our DFT code, r²SCAN single point with band energies (6 atoms, 128 k-points, bands at 4 k-points): 5 s on 4 vCPUs (AMD EPYC).", "Our DFT code, r²SCAN DFPT Γ-point phonons, permittivity and Born charges with their ground state (6 atoms, 75 k-points, further k-points of its own for the field's response): 19 s on 4 vCPUs (AMD EPYC).", "pydefect, finite-size charge corrections, 10 runs: 2 s each on 4 vCPUs (Intel Xeon), summing to 20 s.", "Its runs, timed or not, include those on the perfect crystal, and any on an element, but not those behind its hull of competing phases."]}}